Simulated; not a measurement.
{"formula": "C10H6ClNO", "space_group": "P2_1/c", "property": "band gap", "method": {"name": "HSE06, without phonons or spin–orbit coupling, but for the values that name the coupling", "program": "dft", "known_error": ""}, "notes": ["HSE06's band edges were sought on its k-mesh, at points where the ground state's bands lie at or near their edges, and where its own levels pointed to a narrower gap. So a place that symmetry doesn't fix is usually taken from those bands, and is only rough.", "Coordinates of k are in the reciprocal axes of the conventional cell."], "structure": {"cell": {"a": 11.698, "b": 3.741, "c": 19.369, "beta": 115.18}, "sites": [["C", "4e", 0.1168, 0.1441, 0.3549], ["C", "4e", 0.1475, 0.1251, 0.4893], ["C", "4e", 0.1646, 0.0776, 0.3026], ["C", "4e", 0.184, 0.1356, 0.6245], ["C", "4e", 0.1869, 0.0454, 0.432], ["C", "4e", 0.2206, 0.4743, 0.064], ["C", "4e", 0.2828, 0.5916, 0.8254], ["C", "4e", 0.3055, 0.632, 0.9542], ["C", "4e", 0.3331, 0.6662, 0.0778], ["C", "4e", 0.3523, 0.6983, 0.8996], ["H", "4e", 0.0272, 0.2792, 0.3391], ["H", "4e", 0.0607, 0.2267, 0.9755], ["H", "4e", 0.1123, 0.1585, 0.2436], ["H", "4e", 0.2405, 0.0252, 0.6819], ["H", "4e", 0.3198, 0.6393, 0.7835], ["H", "4e", 0.4419, 0.6637, 0.4176], ["O", "4e", 0.0976, 0.1572, 0.1138], ["N", "4e", 0.3749, 0.7405, 0.0276], ["Cl", "4e", 0.4265, 0.8216, 0.1705]], "relaxed_in": "r²SCAN+rVV10", "starting_structure": "a measured one from the Crystallography Open Database"}, "values": {"band_gap_eV": 3.3, "gap_type": "indirect", "valence_top_at": "near k = (0.5, 0.31, −0.14)", "conduction_bottom_at": "zone-boundary point k = (0, 0.5, 0)", "least_direct_gap_eV": 3.33, "least_direct_gap_at": "near k = (0.49, 0.4, −0.04)", "band_gap_with_spin_orbit_eV": 3.3}, "ground_state": {"method": "r²SCAN+rVV10", "program": "dft", "energy_above_hull_meV_per_atom": 314, "band_gap_eV": 2.57, "magnetic_order": "none"}, "notes_on_the_results": {"notes": ["Spin–orbit coupling doesn't change the gap in r²SCAN on this structure, and so is taken not to change HSE06's.", "The remaining notes are on the crystal's structure and ground state.", "Its volume ends 7% smaller than in the measured structure from which it began. The calculation leaves out thermal and zero-point expansion."]}, "run_times": {"this_property": ["HSE06 single point with band energies (76 atoms, 18 k-points, bands at 8 k-points): 82 s on 32 vCPUs (Intel Xeon).", "r²SCAN single point, 2 runs (76 atoms): 7 s (12 k-points) and 13 s (60 k-points) on 16 vCPUs (AMD EPYC).", "r²SCAN single point with band energies, 3 runs (76 atoms, 12 k-points): from 22 s (bands at 39 k-points) to 24 s (bands at 46 k-points) on 16 vCPUs, summing to 69 s.", "r²SCAN+SOC single point with band energies (76 atoms, 12 k-points, with a search for the band edges over many further k-points): 30 s on 16 vCPUs (AMD EPYC).", "Together these used 75 vCPU-minutes.", "Of these, the runs added for a study of the band edges with spin–orbit coupling (methods run: r²SCAN, r²SCAN+SOC) used 32 vCPU-minutes.", "A calculation may also rest on runs that weren't added for it."]}}